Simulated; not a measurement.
{"formula": "Ca4IrPt", "space_group": "C2/c", "property": "optical response and colour of a metal", "method": {"name": "r²SCAN", "program": "dft", "known_error": "In our tests on 21 metals, its reflectance near 633 nm missed the measured one by 4 percentage points in the median, but by 19 to 28 in copper, TiN and AuAl₂, and in an earlier test by 38 in VN."}, "notes": ["The spectrum is that of independent particles, without local fields or spin–orbit coupling. The free electrons' damping isn't calculated, but taken as 0.1 eV. The transitions between bands are smeared by 0.1 eV, and their lifetimes, which would smooth peaks and dips, are left out.", "A reflectance is a flat surface's at normal incidence, and the colour is that of its mirror reflection in daylight. They and ε are means over polarisations. The film is free-standing and has that mean ε, and the sunlight is AM1.5G. The sphere is far smaller than the wavelength, and a value for a range is a mean over photon energy.", "The lowest plasmon is taken as the first energy at which ε₁ rises through zero with an ε₂ under 2, or under 5 if that zero is sharp. The strongest peak of energy loss can lie far higher. Over 8 eV ε₁ often grazes zero, so the plasmon can be many eV wide, and another zero could have counted. Its energy hasn't been tested against measurement."], "structure": {"cell": {"a": 9.123, "b": 13.274, "c": 6.309, "beta": 123.05}, "sites": [["Ca", "8f", 0.1248, 0.1751, 0.0911], ["Ca", "8f", 0.1998, 0.4419, 0.2665], ["Ir", "4e", 0, 0.0026, 0.25], ["Pt", "4e", 0, 0.6374, 0.25]], "relaxed_in": "r²SCAN", "starting_structure": "a calculated one from the Alexandria database"}, "values": {"unscreened_plasma_energy_of_free_electrons_eV": 2.68, "least_unscreened_plasma_energy_over_polarisations_eV": 2.12, "polarisation_of_plasmon_and_onset": "in the direction in which the crystal conducts best", "lowest_plasmon_eV": 9.1, "interband_onset_eV": null, "reflectance_percent": {"450 nm": 38, "550 nm": 49, "633 nm": 50, "650 nm": 50}, "permittivity_at_633_nm": {"ε1": -2.3, "ε2": 12}, "interband_ε2": {"0.5 eV": 48, "0.75 eV": 33, "1 eV": 30, "1.25 eV": 23, "1.5 eV": 18, "2 eV": 12, "3 eV": 7.5, "5 eV": 5.4}, "plasmonic_quality_−ε1/ε2_at_633_nm": 0.19, "colour_CIELAB": {"L*": 75, "a*": -2, "b*": 10, "C*": 10}, "sunlight_absorbed_by_an_opaque_piece_percent": 47, "daylight_through_a_10_nm_film_percent": 39, "width_of_hyperbolic_range_eV": 0.0, "absorption_of_a_small_sphere_in_water_um2_per_um3": {"400 to 700 nm": 27, "700 to 1350 nm": 7.4}, "mean_interband_ε2_from_800_to_2500_nm": 29}, "ground_state": {"method": "r²SCAN", "program": "dft", "energy_above_hull_meV_per_atom": 12, "magnetic_order": "none"}, "notes_on_the_results": {"notes": ["The free electrons' plasma energy is 2.68 eV (3.4 at 6° from c, 2.4 along b and 2.1 nearly perpendicular to the bc plane). The plasmon is given for light polarised in the direction in which the crystal conducts best. With the transitions between bands, the lowest plasmon lies at 9.10 eV, where that polarisation's ε₁ rises through zero and ε₂, with the free electrons' part, is 1.2.", "For light polarised in the direction in which the crystal conducts best, the ε₂ of the transitions between bands is already over 1 at 0.3 eV, the lowest energy that is looked at, so no onset is given. A clear window, in which it stays under 1 just above the plasmon, is looked for only where the plasmon lies under 5 eV.", "At 633 nm, depending on the polarisation, the reflectance runs from 49 to 52%, a contrast of 3 points.", "The absorption of a small sphere of it in water has no strong, clear peak between 0.5 and 5 eV, but rises to 85 μm² per μm³ by 5 eV. The sphere's plasmon needs ε₁ near −3.5 and a small ε₂.", "From 2.73 eV to 4.19 eV, ε₁ is negative for one polarisation and positive for another, and that is the widest of several such stretches. But to count as hyperbolic it has to be larger in size than ε₂ in both, and no such range is 0.05 eV wide. Within that stretch it comes nearest at 3.08 eV, where ε is −2.7 + 7.7i at 12° from c and 1.9 + 7.2i at 45° from a."]}, "run_times": {"this_property": ["r²SCAN single point with independent-particle optics (12 atoms, 225 k-points, 224 bands, k·p interpolation between the k-points): 79 s on 16 vCPUs (AMD EPYC)."]}}